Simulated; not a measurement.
{"defect": "interstitial O", "place": "5.0 Å into the amorphous SiO₂ from interface 1, amorphous HfO₂ under amorphous SiO₂", "stack": "amorphous HfO₂ on amorphous SiO₂", "series": ["interstitial O in a stack of amorphous HfO₂ on amorphous SiO₂, by its depth at interface 2, amorphous HfO₂ over amorphous SiO₂"], "model": "The clean cell has 225 atoms and is 11.0 × 11.0 Å in the plane. It repeats 12 Å of amorphous HfO₂ and 12 Å of amorphous SiO₂, with no vacuum. The periodic stack has 12 Å of amorphous HfO₂ and 12 Å of amorphous SiO₂, with two abrupt interfaces and no hydrogen. Both glasses were melted and quenched together, with walls to keep their cations from mixing, on the learned potential NEP89, and then annealed on the learned potential PET-MAD, while a restraint kept the layers from polarising along the normal. This one was chosen from 12 that r²SCAN relaxed, by their energies, gaps, built-in fields and odd coordinations. r²SCAN aged it by keeping whichever of 441 local disturbances lowered it, and relaxed its atoms and its period at a fixed area. It is one model of many possible local structures.", "method": "Plane-wave PAW DFT in our DFT code, with waves that fade out about a cutoff of 510 eV and end at 561, the one k-point (¼, ¼, ¼) and 0.01 eV of Gaussian smearing. The meta-GGA r²SCAN and the screened hybrid HSE06 each relaxed all the atoms, at a fixed lattice. The learned potential PET-MAD, which knows no charge, relaxed 74 starts near this site and proposed 24 forms. Rough neutral single points, and then the relaxed states' orbitals, suggested which charges could be stable with the Fermi level between about -0.8 and 6.7 eV on HSE06's scale below. No charge past ±4 was tried, nor past ±2 in a cell that differs from the clean one only by an O atom or an added H. r²SCAN relaxed the likeliest forms, and some that were built by rule, with the charge +1, 0, −1 or −2. In each charge that it held, it also relaxed any new form among the lowest two that another learned potential found from those forms and 32 or more distortions. That search had two rounds, whose starts and forms are counted together, repeats included. The second had more and other distortions, and handed up to twice as many forms to r²SCAN. HSE06 relaxed the lowest of them and further starts, with the charge +1, 0, −1 or −2. Each charge's lowest state was then solved again, in every functional, with a free spin and a search for lower electronic states. A charge counts only if it stays at the defect. Its periodic images are removed by this study's own solution of Komsa and Pasquarello's model, with a Gaussian charge and a fitted dipole between layers of calculated permittivity, lined up at the far atoms. As a check, HSE06 relaxed each state again in a cell of twice the area, without that search. A layer's band edges are calculated apart, in the same functional on a k-mesh, and lined up by the potential at its inner atoms. They are the bulk material's, and lack a thin layer's confinement, though a monolayer's are those of the lone sheet. A crystal's have r²SCAN's shift from spin–orbit coupling, which nothing else has, and a glass's lie in the tails of its bands. No energy has vibrations or temperature.", "known_errors": "Against 10 measured levels of dangling bonds at Si and SiC under SiO₂, HSE06 was 0.58 eV off on average (28% of the gap). That failed our check, as it did no better between like cases than predicting no change. On Si its +1/0 levels were on average 0.31 eV too low (28%), and its 0/−1 levels 0.13 eV too high (12%). On SiC those of a C adatom over a second-layer C, which may not be the measured centre, were 2.01 eV too high (62%). Against 46 measured levels of main-group defects in bulk crystals, placed in the middle of such stacks' channels, HSE06 gave a value for 43, and was 0.13 eV off on average (7% of the gap). That missed our marks, but beat predicting no change between like cases. Against 24 measured levels of transition metals placed likewise, HSE06 was 0.18 eV off on average (13% of the gap). That passed our check. Against 9 measured levels in insulators, which are less surely assigned, HSE06 gave a value for 7, and was 0.54 eV off on average (8% of the insulator's calculated gap), mostly too low. That missed our marks, but beat predicting no change between like cases. Against 36 measured valence offsets at insulators, HSE06 was 0.73 eV off on average (36% of their size), mostly too low. That missed our marks, but beat predicting no change between like cases. HSE06's isotropic hyperfine couplings were a median of 22% from 9 measured ones. That missed our marks, but beat predicting no change between like cases. This stack's HSE06 barrier for holes from amorphous HfO₂ into amorphous SiO₂, as a mean over its interfaces, is 0.37 eV (36%) under the median of 2 laboratories' measurements. A 4×4 k-mesh moved r²SCAN's formation energies of seven defects by up to 0.03 eV (about 1%) in a stack on Si that is 12 Å wide, and a Si vacancy's by 0.18 eV (about 5%) in one of 11 Å. The search for forms had one round unless the method says two, and it can miss a lower one, above all in a glass. After one round, a harder search put some charge over 0.1 eV lower in r²SCAN in 18 of 70 random defects, by 0.55 eV on average (19% of those formation energies) and up to 1.3. After two, a third round did so in 8 of 50 others, by 0.47 eV on average (23% of those formation energies) and up to 1.0. A state with fewer than two unpaired electrons had our DFT code's light search for lower electronic states, and its standard one lowered none of 180 such states. In 139 defects, VASP's r²SCAN levels on the same structures differed by 0.02 eV on average (0.8% of the first layer's HSE06 gap).", "notes": ["The defect may have further levels in its own layer's wider gap, since a charge whose orbital lies in the bands of amorphous HfO₂ can't be kept on it here.", "In the cell of twice the area, the stack rearranged far from the defect in charge −2, so that gives no check."], "conventions": "Edges, levels and orbitals count from each functional's own valence edge of amorphous HfO₂, where that layer comes nearest to the defect. A formation energy has the Fermi level there, and exchanges atoms with O₂ molecules. Atoms keep their numbers in the clean stack. The near atoms' places count from the defect's centre, with z across the layers. Each is at its periodic image nearest that, so a bond may cross the cell's edge. An IAO charge is an atom's charge in our DFT code's intrinsic atomic orbitals. A distortion includes any shift of whole layers against each other, which so small a cell can exaggerate.", "band_edges_eV": {"HSE06": {"amorphous HfO₂": {"valence": 0.0, "conduction": 5.55}, "amorphous SiO₂": {"valence": -0.77, "conduction": 6.7}}, "HISS": {"amorphous HfO₂": {"valence": 0.0, "conduction": 6.36}, "amorphous SiO₂": {"valence": -0.87, "conduction": 7.67}}, "TASK": {"amorphous HfO₂": {"valence": 0.0, "conduction": 5.32}, "amorphous SiO₂": {"valence": -0.79, "conduction": 7.71}}, "r²SCAN": {"amorphous HfO₂": {"valence": 0.0, "conduction": 4.44}, "amorphous SiO₂": {"valence": -0.68, "conduction": 5.68}}}, "lowest held charges as the Fermi level rises through the gap of amorphous HfO₂": {"HSE06": ["0", "−2"], "HISS": ["0", "−1", "−2"], "TASK": ["0", "−1", "−2"], "r²SCAN": ["0", "−1", "−2"]}, "charge_transition_levels": [{"charges": "0/−1", "eV": {"HSE06": 3.53, "HISS": 4.09, "TASK": 2.85, "r²SCAN": 2.56}, "against amorphous HfO₂": {"in the gap": ["HSE06", "HISS", "TASK", "r²SCAN"]}, "in_HSE06": {"both_charges_can_be_the_lowest": false, "mass_weighted_distortion_angstrom_root_u": 5.7, "note": "The two charges differ in their bonds, so the distortion and any relaxation energy include that rebonding, which may have a barrier.", "from the edges of amorphous HfO₂, eV": {"over_valence": 3.53, "under_conduction": 2.02}, "from the edges of amorphous SiO₂, eV": {"over_valence": 4.3, "under_conduction": 3.17}, "at the fixed atoms of charge −1": {"vertical_level_eV": 0.26, "relaxation_energy_eV": 3.27}, "eV in a cell of twice the area": 3.48}}, {"charges": "0/−2", "eV": {"HSE06": 3.52, "HISS": 4.15, "TASK": 2.9, "r²SCAN": 2.64}, "against amorphous HfO₂": {"in the gap": ["HSE06", "HISS", "TASK", "r²SCAN"]}, "in_HSE06": {"both_charges_can_be_the_lowest": true, "note": "The two charges differ in their bonds, so the distortion and any relaxation energy include that rebonding, which may have a barrier.", "from the edges of amorphous HfO₂, eV": {"over_valence": 3.52, "under_conduction": 2.04}, "from the edges of amorphous SiO₂, eV": {"over_valence": 4.29, "under_conduction": 3.19}}}, {"charges": "−1/−2", "eV": {"HSE06": 3.5, "HISS": 4.21, "TASK": 2.95, "r²SCAN": 2.73}, "against amorphous HfO₂": {"in the gap": ["HSE06", "HISS", "TASK", "r²SCAN"]}, "in_HSE06": {"both_charges_can_be_the_lowest": false, "note": "The two charges differ in their bonds, so the distortion and any relaxation energy include that rebonding, which may have a barrier.", "from the edges of amorphous HfO₂, eV": {"over_valence": 3.5, "under_conduction": 2.05}, "from the edges of amorphous SiO₂, eV": {"over_valence": 4.27, "under_conduction": 3.2}, "at the fixed atoms of charge −2": {"vertical_level_eV": 1.53, "relaxation_energy_eV": 1.97}}}], "U = E(q+1) + E(q−1) − 2E(q), in eV, by q": {"−1": {"HSE06": -0.03, "HISS": 0.11, "TASK": 0.1, "r²SCAN": 0.17}}, "charge_states": [{"charge": "0", "formation_energy_eV": {"HSE06": 1.28, "HISS": 1.29, "r²SCAN": 1.16}, "in_HSE06": {"net_spin_moment_mu_B": 0, "atoms": [{"atom": "O226", "bonds_angstrom": {"O53": 1.447, "Si140": 1.655}, "bond_angles_degrees": [108.2], "iao_charge": -0.49}, {"atom": "O53", "bonds_angstrom": {"O226": 1.447, "Si124": 1.666}, "bond_angles_degrees": [104.0], "iao_charge": -0.48, "iao_charge_in_the_clean_stack": -0.92}, {"atom": "Si140", "bonds_angstrom": {"O52": 1.612, "O49": 1.613, "O90": 1.623, "O226": 1.655}, "bond_angles_degrees": [102.7, 105.5, 106.6, 111.3, 111.8, 118.6], "iao_charge": 1.83, "iao_charge_in_the_clean_stack": 1.83}], "new_bonds_angstrom": {"O53–O226": 1.45, "Si140–O226": 1.65}, "broken_bonds_angstrom": {"O53–Si140": 2.52}, "largest_move_of_a_host_atom_angstrom": {"within 5 Å": 0.77, "beyond": 0.29}, "localised_orbitals": [{"eV": -0.44, "spin": "both", "filling": 1.0, "share_on_the_near_atoms": 0.46, "largest_shares": {"O226": 0.21, "O53": 0.17, "O44": 0.04, "O98": 0.03}}, {"eV": -0.14, "spin": "both", "filling": 1.0, "share_on_the_near_atoms": 0.95, "largest_shares": {"O53": 0.41, "O226": 0.32, "O185": 0.08}}], "included_correction_for_periodic_images_eV": 0.0, "near_atoms_angstrom": {"O226": [0.0, 0.0, 0.0], "O53": [-1.34, 0.11, 0.53], "Si140": [-0.07, -0.9, -1.39], "Si124": [-1.85, 1.62, 0.04], "O90": [1.5, -1.07, -1.78], "O52": [-0.92, -2.21, -1.02], "O111": [-0.58, 2.59, 0.2], "O49": [-0.75, -0.08, -2.6], "O66": [1.79, 1.98, 1.07], "Si123": [0.51, 2.85, 1.36], "O172": [2.82, -0.3, 1.48], "O185": [-2.4, 1.55, -1.48], "Si142": [3.03, 1.09, 0.7], "O94": [3.13, 0.81, -0.89], "Si122": [2.58, 0.07, -2.21], "Si125": [-1.52, 1.33, -2.84], "Si151": [-2.48, -2.6, -0.92]}}, "change of HSE06's formation energy in a cell of twice the area, eV": -0.02, "higher_forms_without_the_electronic_search": {"r²SCAN": [{"eV_higher": 1.11, "net_spin_moment_mu_B": 0, "new_bonds_angstrom": {"Si137–O226": 1.67, "O174–O226": 1.45}, "broken_bonds_angstrom": {"Si137–O174": 2.39}}, {"eV_higher": 1.17, "net_spin_moment_mu_B": 0, "new_bonds_angstrom": {"O53–O226": 1.43, "Si140–O226": 1.66}, "broken_bonds_angstrom": {"O53–Si140": 2.56}}, {"eV_higher": 1.24, "net_spin_moment_mu_B": 0, "new_bonds_angstrom": {"Si137–O226": 1.64, "O172–O226": 1.48}, "broken_bonds_angstrom": {"Si137–O172": 2.3}}, {"eV_higher": 1.56, "net_spin_moment_mu_B": 2, "new_bonds_angstrom": {"Si140–O226": 1.97}}]}}, {"charge": "−1", "formation_energy_eV": {"HSE06": 4.82, "HISS": 5.38, "r²SCAN": 3.72}, "in_HSE06": {"net_spin_moment_mu_B": 1, "atoms": [{"atom": "O226", "bonds_angstrom": {"Si140": 1.644}, "iao_charge": -0.56}], "new_bonds_angstrom": {"Si140–O226": 1.64}, "largest_move_of_a_host_atom_angstrom": {"within 5 Å": 0.6, "beyond": 0.22}, "hirshfeld_spins": {"O226": 0.8}, "hyperfine_couplings_MHz": [{"atom": "O226", "isotope": "O-17", "isotropic": -43.3, "principal_values": [-311.5, 89.1, 92.6]}, {"atom": "O53", "isotope": "O-17", "isotropic": -40.4, "principal_values": [-75.2, -23.2, -22.9]}, {"atom": "Si140", "isotope": "Si-29", "isotropic": 43.4, "principal_values": [41.3, 44.2, 44.8]}, {"atom": "O90", "isotope": "O-17", "isotropic": -17.3, "principal_values": [-42.3, -5.0, -4.7]}], "localised_orbitals": [{"eV": 0.55, "spin": "up", "filling": 1.0, "share_on_the_near_atoms": 0.93, "largest_shares": {"O226": 0.33, "O90": 0.24, "O53": 0.2, "O49": 0.07}}, {"eV": 0.76, "spin": "down", "filling": 1.0, "share_on_the_near_atoms": 0.91, "largest_shares": {"O226": 0.41, "O53": 0.18, "O90": 0.15}}, {"eV": 0.91, "spin": "up", "filling": 1.0, "share_on_the_near_atoms": 0.91, "largest_shares": {"O53": 0.46, "O226": 0.23, "O90": 0.1}}, {"eV": 1.05, "spin": "down", "filling": 1.0, "share_on_the_near_atoms": 0.95, "largest_shares": {"O226": 0.47, "O53": 0.23, "O90": 0.15}}, {"eV": 5.35, "spin": "down", "filling": 0.0, "share_on_the_near_atoms": 0.98, "largest_shares": {"O226": 0.76}}], "included_correction_for_periodic_images_eV": 0.14, "near_atoms_angstrom": {"O226": [0.76, -0.35, 0.24], "Si140": [-0.19, -0.72, -1.05], "O53": [-1.42, 0.03, -0.01], "Si124": [-1.87, 1.55, -0.07], "O49": [-0.73, 0.07, -2.43], "O90": [1.37, -1.06, -1.86], "O111": [-0.55, 2.49, 0.18], "O52": [-0.91, -2.22, -0.98], "O66": [1.85, 2.01, 1.12], "Si123": [0.51, 2.8, 1.34], "Si142": [3.03, 1.05, 0.71], "Si122": [2.48, 0.02, -2.19], "O94": [3.13, 0.72, -0.86], "O172": [2.94, -0.25, 1.64], "O185": [-2.49, 1.79, -1.57], "Si125": [-1.53, 1.39, -2.83], "Si151": [-2.45, -2.6, -0.88]}}, "change of HSE06's formation energy in a cell of twice the area, eV": -0.07}, {"charge": "−2", "formation_energy_eV": {"HSE06": 8.32, "HISS": 9.59, "r²SCAN": 6.45}, "in_HSE06": {"net_spin_moment_mu_B": 0, "atoms": [{"atom": "O226", "bonds_angstrom": {"Si140": 1.624, "Si142": 1.728}, "bond_angles_degrees": [156.6], "iao_charge": -0.95}], "new_bonds_angstrom": {"Si140–O226": 1.62, "Si142–O226": 1.73}, "largest_move_of_a_host_atom_angstrom": {"within 5 Å": 0.63, "beyond": 0.4}, "localised_orbitals": [{"eV": 1.39, "spin": "both", "filling": 1.0, "share_on_the_near_atoms": 0.91, "largest_shares": {"O90": 0.32, "O53": 0.16, "O49": 0.09, "O226": 0.08}}, {"eV": 1.43, "spin": "both", "filling": 1.0, "share_on_the_near_atoms": 0.89, "largest_shares": {"O41": 0.38, "O53": 0.17, "O66": 0.16}}, {"eV": 1.68, "spin": "both", "filling": 1.0, "share_on_the_near_atoms": 0.95, "largest_shares": {"O226": 0.44, "O90": 0.12, "O172": 0.1, "O41": 0.08}}, {"eV": 2.53, "spin": "both", "filling": 1.0, "share_on_the_near_atoms": 0.97, "largest_shares": {"O226": 0.54, "O53": 0.14, "O90": 0.13}}], "included_correction_for_periodic_images_eV": 0.55, "near_atoms_angstrom": {"O226": [0.98, 0.16, 0.05], "Si140": [-0.07, -0.55, -0.97], "O53": [-1.42, 0.13, -0.01], "O52": [-0.81, -2.06, -0.8], "Si124": [-1.86, 1.64, -0.12], "O49": [-0.68, 0.13, -2.41], "O90": [1.37, -1.12, -1.98], "Si142": [2.5, 0.79, 0.59], "O111": [-0.56, 2.63, 0.09], "O66": [1.77, 2.06, 1.31], "Si123": [0.45, 2.88, 1.32], "O172": [2.72, -0.42, 1.68], "Si122": [2.5, -0.04, -2.25], "O94": [3.17, 0.63, -0.93], "Si125": [-1.5, 1.42, -2.83], "Si151": [-2.35, -2.48, -0.79], "O185": [-2.49, 1.87, -1.63]}}}], "to_add_to_HSE06's_formation_energies_eV": {"with O from amorphous SiO₂ that is in equilibrium with the element Si": 4.29}, "charges_tried_and_not_held": {"HSE06": {"+1": "the charge or a change of bonds went elsewhere in the stack"}, "r²SCAN": {"+1": "a hole lay in the stack's own filled states, wholly or in part"}}, "agreement_of_the_functionals": {"formation_energies_of_one_sign": "3 of 3"}, "run_times": ["r²SCAN relaxation in our DFT code, 17 runs (225 to 226 atoms): 109 to 2,878 s each on 16 vCPUs (AMD EPYC, AMD EPYC 9755, AMD EPYC 9R45, Intel Xeon, Intel Xeon 6975P-C).", "search of the defect's forms with the learned potential PET-MAD, 2 runs (226 atoms): 258 to 296 s each on 16 vCPUs (Intel Xeon).", "r²SCAN single point with a search for lower states in our DFT code, 4 runs (225 to 226 atoms): 203 to 926 s each on 16 vCPUs (AMD EPYC, Intel Xeon).", "r²SCAN rough single points on the proposed forms in our DFT code, 4 runs (226 atoms): 158 to 220 s each on 16 vCPUs (Intel Xeon, Intel Xeon 6975P-C).", "relaxations with a learned potential, and not DFT, 6 runs (226 atoms): 8 to 13 s each on one shared H100.", "HSE06 relaxation in our DFT code, 3 runs (225 to 226 atoms): 633 to 1,661 s each on 16 vCPUs (AMD EPYC, Intel Xeon).", "HSE06 single point with a search for lower states in our DFT code (225 atoms): 48 s on one H200.", "HSE06 relaxation in our DFT code, 2 runs (226 atoms): 1,915 to 2,621 s each on 32 vCPUs (AMD EPYC, AMD EPYC 9755).", "HSE06 single point with a search for lower states in our DFT code, 3 runs (226 atoms): 1,017 to 2,187 s each on 32 vCPUs (AMD EPYC, Intel Xeon).", "HISS single point with a search for lower states in our DFT code, 3 runs (226 atoms): 64 to 68 s each on one H100.", "HISS single point with a search for lower states in our DFT code (225 atoms): 75 s on one H200.", "TASK single point with a search for lower states in our DFT code, 3 runs (226 atoms): 15 to 16 s each on one H100.", "TASK single point with a search for lower states in our DFT code (225 atoms): 191 s on 16 vCPUs (AMD EPYC).", "HSE06 single point with a search for lower states in our DFT code, 3 runs (226 atoms): 50 to 189 s each on one H100.", "r²SCAN relaxation in our DFT code (225 atoms): 16 s on one H100.", "HSE06 relaxation in our DFT code, 4 runs (450 to 451 atoms): 43 to 141 s each on one H100."]}